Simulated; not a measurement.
{"formula": "LiNbO2", "space_group": "R3m", "property": "point defect", "of": {"defect": "interstitial H"}, "method": {"name": "r²SCAN supercell at one k-point, searched from several starting structures in PBEsol, corrected for its size, and set against HSE06's band edges", "program": "VASP 6.6.1, with our DFT code for the band edges and the permittivity, and pydefect 0.10.1 for the correction"}, "notes": ["Charges from +1 to −1 were calculated, in a supercell of 80 atoms whose images lie 9.9 Å apart. There, at one mean-value k-point, away from Γ, VASP relaxed 14 defect structures with PBEsol, and then, with r²SCAN, the best at each charge that the defect held. A relaxation stops, often at its first step in the second functional, once it is predicted to gain under 4 meV more in the first or 8 meV in the second, and that gain is counted. One that runs out of steps may have up to 50 meV left. The size correction (after Kumagai and Oba) uses a static permittivity of 8.3 to 18.1 by axis.", "H₂ is taken as no richer than at 1000 K and 1 bar, and all else is at 0 K. Steam and hydrogen's other gaseous compounds are counted only as solids at 0 K, so in a crystal that hydrogen reduces easily the true formation energy is higher.", "Only its likeliest places were calculated, so a lower one may have been missed. Only the nearest neighbours are listed, so longer bonds may be left out. In such a compound of Nb, HSE06's gap may be too wide as well as too narrow, and the levels' depths err with it. The edges' error also passes into the formation energies of charged states, and of those with a shallow or localised carrier.", "The remaining notes are on the crystal's structure and ground state.", "The gap in r²SCAN is typically 20 to 30% too narrow, by our tests."], "structure": {"cell": {"a": 2.896, "c": 15.904}, "sites": [["Li", "3a", 0, 0, 0], ["Nb", "3a", 0, 0, 0.1717], ["O", "3a", 0, 0, 0.4216], ["O", "3a", 0, 0, 0.5889]], "relaxed_in": "r²SCAN", "starting_structure": "a calculated one from the Alexandria database"}, "values": {"host_band_gap_eV": 2.45, "stable_charges": [1, 0, -1], "transition_levels": [{"charges": "+1/0", "above_valence_band_eV": 1.53, "below_conduction_band_eV": 0.92}, {"charges": "0/-1", "above_valence_band_eV": 2.04, "below_conduction_band_eV": 0.41}], "formation_energy_with_fermi_level_at_valence_band_top_eV": {"+1": 1.74, "0": 3.26, "-1": 5.3}, "formation_energy_with_fermi_level_in_mid_gap_eV": 2.96, "growth_for_these_energies": {"favours_the_defect": "most", "chemical_potentials_from_elements_at_0_K_eV": {"H": -0.71}, "in_equilibrium_with": ["H₂ gas at 1000 K and 1 bar"]}, "unpaired_electrons": {"+1": 0, "0": 1, "-1": 0}, "capture_of_a_carrier": {"charge_before": 0, "captures": "hole", "zero_phonon_line_eV": 1.53, "relaxation_energy_eV": 0.27, "mean_phonon_energy_meV": 59, "huang_rhys_factor": 4.7, "classical_barrier_to_nonradiative_capture_eV": 1.42, "emission_peak_if_radiative_eV": 1.25, "emission_width_at_300_K_eV": 0.33}}, "ground_state": {"method": "r²SCAN", "program": "our DFT code", "energy_above_hull_meV_per_atom": 26, "magnetic_order": "none"}, "notes_on_the_results": {"notes": ["Aligned by the mean electrostatic potential, HSE06's valence-band top lies 0.32 eV below r²SCAN's, and its conduction-band bottom 0.29 eV above r²SCAN's, whose gap is 1.83 eV with the supercell's settings. Unless it is said below, a deep level stays put while those edges move, so its depth changes by that edge's shift.", "At a charge of +1, it has 3 Nb at 1.75 Å. At a charge of 0, with one unpaired electron and 37% of the atoms' spin on one Nb, it has 3 Nb at 1.75 Å. At a charge of −1, it has 2 Nb at 1.84 to 1.95 Å, 3 O at 1.87 to 2.01 Å and 2 Li at 2.17 to 2.21 Å.", "At a charge of 0 the defect can capture a hole from the valence-band top, which frees 1.53 eV. The atoms then move, by 1.0 amu^½ Å in mass-weighted distance, and give 0.27 eV to phonons, so the emission peaks at 1.25 eV. Of that relaxation, 0.11 eV is the correction for the cell's size, mostly for the ions' polarisation beyond it. The motion and its forces are only those within the cell. By the forces that set off that motion, the phonons' mean energy is 59 meV, and so the Huang–Rhys factor is 4.7. That makes the band 0.30 eV wide at half its height in the cold, and 0.33 eV at 300 K. The two states' parabolas cross 1.4 eV up, which is the classical barrier to capture without light. Any error in HSE06's gap passes into these energies. Stiff modes rule the phonons' mean energy, so the Huang–Rhys factor is a lower bound. In our tests in GaN, this method's emission peaks were 0.15 to 0.9 eV too low.", "The remaining notes are on the crystal's structure and ground state.", "The crystal lies 26 meV per atom above another structure of this formula, a measured one (COD 1008671) in space group P6_3/mmc."], "on_the_method": {"known_error": "This sort of defect wasn't checked systematically, but donors' levels deeper than 0.1 eV were 0.4 eV from measured ones on average, and anion vacancies' 0.6 eV; formation energies were 0.5 eV off for Schottky and Frenkel pairs, nearly all in halides, and a like calculation of neutral oxygen vacancies was 0.8 eV off."}}, "run_times": {"this_property": ["Our DFT code, r²SCAN single point (4 atoms, 256 k-points): 6 s on 4 vCPUs (AMD EPYC).", "Our DFT code, HSE06 single point with band energies (4 atoms, 256 k-points, bands at 2 k-points): 16 s on 16 vCPUs (AMD EPYC).", "Our DFT code, r²SCAN single point with band energies (4 atoms, 500 k-points, bands at 4 k-points): 5 s on 4 vCPUs (AMD EPYC).", "Our DFT code, r²SCAN DFPT Γ-point phonons, permittivity and Born charges with their ground state (4 atoms, 400 k-points, further k-points of its own for the field's response): 21 s on 4 vCPUs (AMD EPYC).", "pydefect, finite-size charge corrections, 16 runs: 2 to 3 s each on 4 vCPUs (AMD EPYC), summing to 33 s.", "Its runs, timed or not, include those on the perfect crystal, and any on an element, but not those behind its hull of competing phases."]}}